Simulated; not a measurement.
{"formula": "SrMg3SiN4", "space_group": "I4_1/a", "property": "the gap and the moments in a hybrid functional", "method": {"name": "a hybrid functional, starting from the crystal as relaxed in r²SCAN", "program": "dft", "settings": {"hybrid": "r2SCAN0"}, "run_in": "r²SCAN0", "as_run": ["The DFT code calculated the crystal as relaxed in r²SCAN, with no atom moved, in r²SCAN0, which has 25% exact exchange at every range, with the rest of exchange and correlation from r²SCAN."], "in_general": "Bands and any moments are made self-consistent in the hybrid from the ground state's magnetic order, with atoms held and without spin–orbit coupling. The less a crystal screens, the more exact exchange it needs. In our tests against 125 nonmagnetic solids' measured gaps, HSE06 was mostly nearer where PBE0 gave under 5 eV, which averaged 0.5 too wide. PBE0 was nearer above. Beyond 6.5 eV both fell short. The DFT code gives the levels and the moments, and our own scripts find the band edges among them."}, "notes": ["The DFT code calculated the crystal as relaxed in r²SCAN, with no atom moved, in r²SCAN0, which has 25% exact exchange at every range, with the rest of exchange and correlation from r²SCAN."], "values": {"band_gap_by_r²SCAN0_in_eV": 4.84}, "structure": {"origin_choice": 2, "cell": {"a": 11.519, "c": 13.543}, "sites": [["Sr", "16f", 0.2393, 0.0113, 0.3248], ["Mg", "16f", 0.0032, 0.3898, 0.8204], ["Mg", "16f", 0.0213, 0.4104, 0.5604], ["Mg", "16f", 0.0264, 0.4044, 0.0621], ["Si", "16f", 0.0358, 0.427, 0.3064], ["N", "16f", 0.0436, 0.096, 0.4171], ["N", "16f", 0.0531, 0.0767, 0.2001], ["N", "16f", 0.0804, 0.0749, 0.6856], ["N", "16f", 0.0934, 0.086, 0.9485]], "relaxed_in": "r²SCAN", "starting_structure": "a measured one from the Crystallography Open Database"}, "notes_on_the_results": {"notes": ["Band gap (r²SCAN0): 4.84 eV, indirect, from a point near k = (0, 0, 0.83) to Γ. The least direct gap is 5.19 eV, at Γ. r²SCAN's own gap is 3.16 eV, and its least direct gap is 3.49 eV. Here k is in the reciprocal axes of the conventional cell."]}, "run_times": {"this_calculation": ["r²SCAN0 single point with band energies (72 atoms, 2×2×2 k-mesh, bands at 3 k-points): 97 s on 32 vCPUs (AMD EPYC)."]}}